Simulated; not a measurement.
{"formula": "CsIn(CO3)2", "space_group": "R-3", "property": "refractive index and optical absorption", "method": {"name": "r²SCAN by independent particles, moved to HSE06's gap, without excitons, local fields, phonons or spin–orbit coupling", "program": "dft", "known_error": "In our tests on 54 crystals with direct gaps over 1.2 eV, it missed the refractive index measured below the gap by 3% on average, while Abbe numbers were about a quarter too high, and absorption near the edge was often only half the measured."}, "notes": ["Local fields, which are strong in a molecule or a molecular ion, would lower the index most along its bonds, and can halve the birefringence, though they hardly changed a carbonate's.", "The remaining notes are on the crystal's structure and ground state.", "The gap in r²SCAN is typically 20 to 30% too narrow, by our tests."], "values": {"refractive_index_at_long_wavelengths": 1.62, "electronic_permittivity": 2.63, "refractive_index_at_589_nm": 1.64, "refractive_index_at_589_nm_by_polarisation": {"across c": 1.69, "along c": 1.53}, "birefringence_at_long_wavelengths": 0.145, "birefringence_at_589_nm": 0.154, "abbe_number": 56, "onset_of_direct_absorption_at_1_per_μm_eV": 6.02, "onset_above_band_gap_eV": 0.73, "onset_of_direct_absorption_at_10_per_μm_eV": 6.56, "direct_absorption_at_589_nm_per_μm": 0, "efficiency_of_an_ideal_solar_cell_0.5_μm_thick_by_direct_absorption_percent": 0.0}, "structure": {"cell": {"a": 4.999, "c": 21.054}, "sites": [["Cs", "3a", 0, 0, 0], ["In", "3b", 0, 0, 0.5], ["C", "6c", 0, 0, 0.2234], ["O", "18f", 0.0391, 0.2744, 0.2253]], "relaxed_in": "r²SCAN", "starting_structure": "a guess, made by putting other elements into another crystal's structure, and relaxing or resizing it with learned potentials"}, "ground_state": {"method": "r²SCAN", "program": "dft", "energy_above_hull_meV_per_atom": 0, "magnetic_order": "none"}, "notes_on_the_results": {"notes": ["Every transition is moved up by 1.25 eV, which makes the least direct gap 5.85 eV, as in HSE06. The band gap in HSE06 is 5.29 eV, and without phonons nothing is absorbed between the two.", "The transition across r²SCAN's least direct gap, at Γ, is weak: its Kane energy 2|p|²/m is 0.09 eV, as a mean over polarisations (0.00 across c and 0.28 along c). The first transition at that point whose mean Kane energy is 1 eV or more lies 0.69 eV higher.", "Some polarisation reaches 1 per μm at 5.87 eV, and at 6.29 eV all of them do, a spread of 0.41 eV. By axis, it is first reached at 6.29 eV across c and 5.87 eV along c.", "Up to 13 eV, the mean ε₂, smoothed by 0.1 eV, has a peak of 3.2 at 9.0 eV.", "The onsets share the error of HSE06's gap. In our tests on crystals other than halides to which it gave 4 to 6 eV, HSE06 missed 14 measured band gaps by 0.4 eV on average, nearly always too narrow, and 28 edges of absorption by as much, either way."]}, "run_times": {"this_property": ["HSE06 single point (10 atoms, 32 k-points): 5 s on 16 vCPUs (Intel Xeon).", "r²SCAN single point with independent-particle optics (10 atoms, 108 k-points, 66 bands, k·p interpolation between the k-points): 22 s on 4 vCPUs (Intel Xeon).", "r²SCAN single point with independent-particle optics (10 atoms, 108 k-points, 1 k-point for the optics, 21 empty bands): 8 s on 4 vCPUs (Intel Xeon).", "Together these used 3.3 vCPU-minutes."]}}